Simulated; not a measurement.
{"formula": "La12Co6In", "space_group": "Im-3", "property": "magnetic ordering temperature, exchange couplings and magnons", "method": {"name": "r²SCAN linear response, with a classical Monte Carlo", "program": "The DFT code and UppASD 6.0.2"}, "notes": ["The spins are turned slightly, with all the electrons free to relax, and the energy is mapped on E = −Σ J e·e over pairs of unit vectors, so a positive J favours parallel spins.", "The model leaves out anisotropy, which can hold a collinear order against a small gain.", "The Curie–Weiss temperature is much rougher than an ordering temperature, and can have the wrong sign where couplings compete.", "A coupling's neighbours are the number of such pairs that an atom of its first site has, on average.", "The remaining notes are on the crystal's structure and ground state.", "r²SCAN puts the magnetic metals Cr, Fe and Co too low in energy beside many of their compounds, so one that has been made can seem unstable, most of all where that element is among its competing phases.", "r²SCAN can give a metal moments that are too large, or that the real one lacks, and can choose the wrong order."], "caution": "Some of these results are doubtful; see the notes after them.", "structure": {"cell": {"a": 10.198}, "sites": [["La", "24g", 0, 0.1913, 0.31], ["Co", "12e", 0.1106, 0, 0.5], ["In", "2a", 0, 0, 0]], "relaxed_in": "r²SCAN", "starting_structure": "a calculated one from the Materials Project"}, "values": {"curie_temperature_K": null, "mean_field_temperature_K": null, "curie_weiss_temperature_K": 191, "model_keeps_the_order": false, "magnon_bandwidth_meV": null, "mean_spins_by_hirshfeld_partitioning_μB": {"Co": 0.83}, "chief_couplings": [{"pair": "Co–Co", "distance_Å": 2.26, "neighbours": 1, "spins": "parallel", "J_meV": 79.5}, {"pair": "Co–Co", "distance_Å": 4.13, "neighbours": 4, "spins": "67% opposed", "J_meV": -3.3}, {"pair": "Co–Co", "distance_Å": 6.33, "neighbours": 4, "spins": "67% opposed", "J_meV": 2.8}, {"pair": "Co–Co", "distance_Å": 6.56, "neighbours": 8, "spins": "67% opposed", "J_meV": -2.4}, {"pair": "Co–Co", "distance_Å": 8.13, "neighbours": 8, "spins": "67% opposed", "J_meV": -0.7}, {"pair": "Co–Co", "distance_Å": 10.2, "neighbours": 0.667, "spins": "parallel", "J_meV": -2.5}, {"pair": "Co–Co", "distance_Å": 10.2, "neighbours": 1.33, "spins": "parallel", "J_meV": -1.7}, {"pair": "Co–Co", "distance_Å": 10.2, "neighbours": 4, "spins": "parallel", "J_meV": -0.4}]}, "ground_state": {"method": "r²SCAN", "program": "dft", "energy_above_hull_meV_per_atom": 54, "magnetic_order": "ferrimagnetic", "kind_of_order_is_decided_in_this_method": false}, "notes_on_the_results": {"notes": ["In this calculation it is a metal. The moment on La (0.18 μB) counts as induced, and not as a spin. Induced moments are by Hirshfeld's partitioning. The spins of Co are given the atoms' own moments, by Hirshfeld's partitioning, since the DFT code's figure for the moment that turns with each is much smaller, or of the other sign. The magnons depend on that choice, and are rough.", "All of one atom's couplings add up to: Co +86.1 meV. In such a sum each counts as positive where it favours this order. The model fades them out between 12 and 24 Å, and each sum is of the faded ones, though the chief couplings are given whole. Pairs that the crystal's symmetry relates have different couplings in this order, which no Heisenberg model on a rigid lattice would give. The couplings are therefore averaged, and then add up to: Co +83.5 meV. In the model, parallel spins lie 17 meV per spin above this order, with the structure held.", "Cooled in UppASD, the model ends in a spiral or canted state, 5.6 meV per spin below this order. That gain is 11.8% of the cooled state's energy. In that state the Co–Co pairs at 6.56 Å that are opposed in this order have a mean cosine of 0.00, and the Co–Co pairs at 10.20 Å that are parallel in this order have a mean cosine of −1.00. That is for the averaged couplings. With those that were calculated, a small turn lowers this order's energy markedly, so a canted state or another order may lie lower.", "In a classical Monte Carlo (UppASD) the cooled state orders at 68 K, against 366 K in mean field. Since that state isn't the collinear order that was calculated, neither of its temperatures is given as a value. Couplings from small turns may not hold so far from the calculated order, so they suggest only that turning some spins would lower it. Moments this small change their size as they turn, which the model leaves out, so the temperatures may be wrong by a factor of two or more. In a ferrimagnet the Curie–Weiss temperature describes only the susceptibility far above the transition, and says little about the transition itself.", "The response is on a k-mesh of 216 points, with a smearing of 0.1 eV.", "A metal's distant couplings converge slowly. In our test on 142 metals of up to 16 atoms, by the force theorem, a k-mesh 1.5 times as fine, with the couplings faded out by 36 Å, changed the mean-field temperature by a median 1%. It changed those stiffnesses and magnon speeds that we would give as values by a median 3%, and one in ten by over 14%, and it reversed the order's stability against small turns in 9 of the metals.", "The remaining notes are on the crystal's structure and ground state.", "The magnetic order is undecided, since the lowest states are too close to rank with confidence.", "A non-collinear magnetic order, of which none was calculated, is likely to be lower."]}, "run_times": {"this_property": ["r²SCAN single point (19 atoms, 3×3×3 k-mesh, spin-polarised, light settings): 31 s on 4 vCPUs (Intel Xeon).", "r²SCAN single point with exchange couplings (19 atoms, 6×6×6 k-mesh, spin-polarised): 26 min on 16 vCPUs (Intel Xeon).", "UppASD, classical Heisenberg Monte Carlo temperature scan with the model's ground state (6 spins and 1,959 couplings per cell, supercells of some thousands of spins): 6.9 min on 2 vCPUs (Intel Xeon).", "Together these used 7.2 vCPU-hours."]}}